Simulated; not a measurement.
{"formula": "KTl2LuF6", "space_group": "I4/m", "property": "band gap under pressure", "method": {"name": "r²SCAN, from cells of slightly less and more volume with the shape and atoms relaxed, at 0 K", "program": "dft", "known_error": "In our tests of r²SCAN on nine mostly stiff crystals without moments, the gap's dE/d ln V was on average 1.0 eV from the measured one and its dE/dP 7 meV per GPa, though a soft crystal's error per GPa can be many times that."}, "notes": ["The slopes leave out spin–orbit coupling, which can change them.", "The remaining notes are on the crystal's structure and ground state.", "Without spin–orbit coupling, the gap in r²SCAN of a halide of Tl or Pb is typically about 10% too narrow.", "With spin–orbit coupling a gap in r²SCAN is usually too narrow, so it needn't be nearer the real one than the gap without."], "caution": "Some of these results are doubtful; see the notes after them.", "structure": {"cell": {"a": 6.369, "c": 9.358}, "sites": [["K", "2a", 0, 0, 0], ["Tl", "4d", 0, 0.5, 0.25], ["Lu", "2b", 0, 0, 0.5], ["F", "4e", 0, 0, 0.2724], ["F", "8h", 0.1993, 0.3529, 0]], "relaxed_in": "r²SCAN", "starting_structure": "a calculated one, made by putting other elements into a structure from the Materials Project or the Crystallography Open Database and relaxing it with the learned potential PET-OMat"}, "values": {"gap_slope_with_pressure_meV_per_GPa": -16.8, "gap_slope_with_log_volume_eV": 0.64, "least_direct_gap_slope_with_log_volume_eV": 0.3, "hydrostatic_bulk_modulus_GPa": 38.2}, "ground_state": {"method": "r²SCAN", "program": "dft", "energy_above_hull_meV_per_atom": 37, "band_gap_eV": 4.4, "band_gap_with_spin_orbit_eV": 3.75, "magnetic_order": "none"}, "notes_on_the_results": {"notes": ["With 2% less and more volume (steps of 0.02 in ln V), and the shape and atoms relaxed, the pressure changes by +0.81 and −0.72 GPa, which is a bulk modulus of 38.2 GPa. Each 1% of volume changes a by 0.41% and c by 0.18%.", "The r²SCAN gap changes by −14 meV when squeezed and by +11 meV when stretched, so dE/d ln V is 0.64 eV and dE/dP is −16.8 meV per GPa.", "The least direct gap changes by −7 meV when squeezed and by +4 meV when stretched, so its dE/d ln V is 0.30 eV and its dE/dP is −7.8 meV per GPa.", "A small strain leads to a lower energy, so the structure may be unstable, and these results are for it with its symmetry kept.", "A slope of under 1 eV in the volume is within the method's error, so even its sign is unsure."]}, "run_times": {"this_property": ["r²SCAN relaxation in a fixed cell, 5 runs (10 atoms, 6×6×6 k-mesh): from 5 s (1 step) to 19 s (3 steps) on 16 vCPUs, summing to 58 s.", "r²SCAN single point with band energies, 3 runs (10 atoms, 4×4×4 k-mesh, bands at 44 k-points): 12 to 15 s each on 4 vCPUs (Intel Xeon), summing to 41 s.", "Together these used 18 vCPU-minutes."]}}